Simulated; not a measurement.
{"formula": "Rb2CdO2", "space_group": "Pbcn", "property": "effective masses", "method": {"name": "r²SCAN without spin–orbit coupling or phonons, as the bare bands' conductivity masses, averaged over each edge's carriers at 300 K", "program": "The DFT code and BoltzTraP2 26.3.1", "known_error": "We have no test on bands as narrow as its holes', whose masses depend strongly on the functional, and whose real carriers often hop as small polarons, while in our tests the electrons' masses of 12 semiconductors were 8% off HSE06's."}, "notes": ["A carrier's mass is the harmonic mean over directions.", "The distance to the next band is the least at one k-point, among the states within 0.1 eV of the edge.", "Coordinates of k are in the reciprocal axes of the conventional cell.", "The remaining notes are on the crystal's structure and ground state.", "The gap of an oxide of Zn, Cd, In or tetravalent Sn in r²SCAN is often half the real one."], "caution": "The crystal's structure or ground state is in some doubt; see the notes after the results.", "values": {"electron_mass_mₑ": 0.39, "electron_masses_by_direction_mₑ": {"along c": 0.35, "along b": 0.39, "along a": 0.45}, "electron_density_of_states_mass_mₑ": 0.39, "effective_density_of_conduction_states_at_300_K_per_cm3": 6e+18, "conduction_bottom_at": "Γ", "distance_to_the_next_conduction_band_eV": 1.21, "hole_mass_mₑ": 7.9, "hole_masses_by_direction_mₑ": {"along c": 5.0, "along b": 8.3, "along a": 18}, "hole_density_of_states_mass_mₑ": 12, "effective_density_of_valence_states_at_300_K_per_cm3": 1e+21, "valence_top_at": "zone-boundary point k = (0.5, 0.5, 0)", "distance_to_the_next_valence_band_eV": 0.0}, "structure": {"cell": {"a": 10.598, "b": 6.373, "c": 6.272}, "sites": [["Rb", "8d", 0.1556, 0.1103, 0.0991], ["Cd", "4c", 0, 0.5356, 0.25], ["O", "8d", 0.0959, 0.3112, 0.4825]], "relaxed_in": "r²SCAN", "starting_structure": "a calculated one from the Materials Project"}, "ground_state": {"method": "r²SCAN", "program": "dft", "energy_above_hull_meV_per_atom": 0, "magnetic_order": "none"}, "notes_on_the_results": {"notes": ["Two bands meet at the valence top.", "The remaining notes are on the crystal's structure and ground state.", "Learned potentials relaxed some other structures of this formula and put them higher, and DFT didn't calculate them, so one may still be lower."]}, "run_times": {"this_property": ["r²SCAN single point with band energies, 6 runs (20 atoms, 24 k-points): from 12 s (bands at 30 k-points) to 26 s (bands at 320 k-points) on 16 vCPUs (AMD EPYC), summing to 1.9 min.", "r²SCAN single point with band energies (20 atoms, 24 k-points, bands at 1 k-point): 24 s on 4 vCPUs (AMD EPYC).", "BoltzTraP2, band interpolation and Boltzmann transport (20 atoms, 11 bands, 485 irreducible k-points): 10 s on 4 vCPUs (Intel Xeon).", "Together these used 33 vCPU-minutes."]}}